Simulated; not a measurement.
{"formula": "LiBaLuS3", "space_group": "Cmcm", "property": "refractive index and optical absorption", "method": {"name": "r²SCAN by independent particles, moved to HSE06's gap, without excitons, local fields, phonons or spin–orbit coupling", "program": "dft", "known_error": "In our tests on 54 crystals with direct gaps over 1.2 eV, it missed the refractive index measured below the gap by 3% on average, while Abbe numbers were about a quarter too high, and absorption near the edge was often only half the measured."}, "notes": ["The onsets share the error of HSE06's gap. In our tests on 150 semiconductors to which it gave 1 to 4 eV, HSE06 missed the measured gap by 0.3 eV on average, and was up to about 1 eV too narrow in ionic ones.", "Coordinates of k are in the reciprocal axes of the conventional cell.", "The remaining notes are on the crystal's structure and ground state.", "The gap in r²SCAN is typically 20 to 30% too narrow, by our tests."], "structure": {"cell": {"a": 4.035, "b": 13.478, "c": 10.101}, "sites": [["Li", "4c", 0, 0.47, 0.25], ["Ba", "4c", 0, 0.7442, 0.25], ["Lu", "4a", 0, 0, 0], ["S", "4c", 0, 0.064, 0.25], ["S", "8f", 0, 0.3713, 0.057]], "relaxed_in": "r²SCAN", "starting_structure": "a calculated one from the Open Quantum Materials Database"}, "values": {"refractive_index_at_long_wavelengths": 2.26, "electronic_permittivity": 5.12, "refractive_index_at_589_nm": 2.36, "refractive_index_at_589_nm_by_polarisation": {"along a": 2.4, "along b": 2.33, "along c": 2.35}, "birefringence_at_long_wavelengths": 0.048, "birefringence_at_589_nm": 0.061, "abbe_number": 17, "onset_of_direct_absorption_at_1_per_μm_eV": 3.29, "onset_above_band_gap_eV": 0.59, "onset_of_direct_absorption_at_10_per_μm_eV": 4.45, "direct_absorption_at_589_nm_per_μm": 0, "efficiency_of_an_ideal_solar_cell_0.5_μm_thick_by_direct_absorption_percent": 2.0}, "ground_state": {"method": "r²SCAN", "program": "dft", "energy_above_hull_meV_per_atom": 0, "magnetic_order": "none"}, "notes_on_the_results": {"notes": ["Every transition is moved up by 0.55 eV, which makes the least direct gap 2.90 eV, as in HSE06. The band gap in HSE06 is 2.70 eV, and without phonons nothing is absorbed between the two.", "The transition across r²SCAN's least direct gap, at the zone-boundary point k = (0, 1, 0), is weak: its Kane energy 2|p|²/m is 0.09 eV, as a mean over polarisations (0.00 along a, 0.00 along b and 0.26 along c). The first transition at that point whose mean Kane energy is 1 eV or more lies 0.87 eV higher.", "Direct absorption that is under 1 per μm, but can still matter in a thick piece, begins at the least direct gap of 2.90 eV.", "Some polarisation reaches 1 per μm at 3.23 eV, and at 3.60 eV all of them do, a spread of 0.37 eV. By axis, it is first reached at 3.23 eV along a, 3.60 eV along b and 3.49 eV along c.", "Up to 10 eV, the mean ε₂, smoothed by 0.1 eV, has peaks of 8.8 at 5.4 eV and 8.4 at 6.9 eV.", "Sunlight (AM1.5G) offers 4.0 mA/cm² above the band gap of 2.70 eV, of which a film 500 nm thick on a mirror, with no reflection at its front, absorbs 0.9 by direct transitions. With only the radiative loss of a perfect absorber with that gap, a film's efficiency would be 2.0%."]}, "run_times": {"this_property": ["HSE06 single point with band energies (12 atoms, 48 k-points, bands at 1 k-point): 15 s on 16 vCPUs (AMD EPYC).", "r²SCAN single point with independent-particle optics (12 atoms, 81 k-points, 128 bands, k·p interpolation between the k-points): 71 s on 4 vCPUs (AMD EPYC).", "r²SCAN single point with independent-particle optics (12 atoms, 81 k-points, 1 k-point for the optics, 41 empty bands): 20 s on 4 vCPUs (AMD EPYC).", "Together these used 10 vCPU-minutes."]}}